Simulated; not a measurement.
{"formula": "Ti2(PO4)2(SeO4)", "space_group": "Cc", "property": "electric field gradients and quadrupole couplings", "method": {"name": "r²SCAN", "program": "dft", "known_error": "In our tests on 74 crystals, 83 quadrupole couplings of various elements lay typically 10% from the measured ones, and within 25% four times in five, though small ones can be far off."}, "notes": ["The gradients are for atoms at rest. Vzz is the tensor's principal value of largest size. A coupling is the size of eQVzz/h, for the isotope's tabulated quadrupole moment Q (Stone, IAEA, INDC(NDS)-0833, 2021). A site's number counts its element's sites in the structure's order.", "The remaining notes are on the crystal's structure and ground state.", "In a wide-gap oxide of Ti, V, Nb, Ta, Mo or W, the gap in r²SCAN is typically 0 to 15% below the measured edge of absorption, by our tests."], "caution": "Some of these results are doubtful; see the notes after them.", "structure": {"cell": {"a": 14.808, "b": 8.633, "c": 8.859, "beta": 123.96}, "sites": [["Ti", "4a", 0, 0.2298, 0], ["Ti", "4a", 0.2181, 0.2551, 0.6437], ["P", "4a", 0.1133, 0.0237, 0.8265], ["P", "4a", 0.2492, 0.396, 0.3278], ["Se", "4a", 0.4589, 0.0944, 0.8023], ["O", "4a", 0.0258, 0.0764, 0.167], ["O", "4a", 0.05, 0.1217, 0.8828], ["O", "4a", 0.0668, 0.3181, 0.4673], ["O", "4a", 0.1441, 0.3203, 0.1735], ["O", "4a", 0.1674, 0.1298, 0.7629], ["O", "4a", 0.1955, 0.0779, 0.484], ["O", "4a", 0.2425, 0.4279, 0.7924], ["O", "4a", 0.2624, 0.3711, 0.5114], ["O", "4a", 0.3496, 0.3319, 0.3394], ["O", "4a", 0.3629, 0.1695, 0.8191], ["O", "4a", 0.4382, 0.123, 0.6037], ["O", "4a", 0.4653, 0.0925, 0.3263]], "relaxed_in": "r²SCAN", "starting_structure": "a guess, made by putting other elements into another crystal's structure, and relaxing or resizing it with learned potentials"}, "values": {"sites": {"Ti1": {"Vzz_1e21_V_per_m2": -0.99, "asymmetry": 0.68, "Vzz_axis": "at 45° to its shortest bond (to O)", "isotope": "49Ti", "quadrupole_coupling_size_MHz": 5.88, "highest_NQR_line_MHz": 1.2}, "Ti2": {"Vzz_1e21_V_per_m2": 3.76, "asymmetry": 0.2, "Vzz_axis": "towards a neighbouring O", "isotope": "49Ti", "quadrupole_coupling_size_MHz": 22.4, "highest_NQR_line_MHz": 4.79}, "P1": {"Vzz_1e21_V_per_m2": -1.89, "asymmetry": 0.28}, "P2": {"Vzz_1e21_V_per_m2": 1.04, "asymmetry": 0.95}, "Se": {"Vzz_1e21_V_per_m2": 3.42, "asymmetry": 0.79}, "O1": {"Vzz_1e21_V_per_m2": 9.16, "asymmetry": 0.05, "isotope": "17O", "quadrupole_coupling_size_MHz": 5.67, "highest_NQR_line_MHz": 1.7}, "O2": {"Vzz_1e21_V_per_m2": 9.39, "asymmetry": 0.03, "isotope": "17O", "quadrupole_coupling_size_MHz": 5.81, "highest_NQR_line_MHz": 1.74}, "O3": {"Vzz_1e21_V_per_m2": 17.4, "asymmetry": 0.05, "isotope": "17O", "quadrupole_coupling_size_MHz": 10.8, "highest_NQR_line_MHz": 3.23}, "O4": {"Vzz_1e21_V_per_m2": 10.3, "asymmetry": 0.01, "isotope": "17O", "quadrupole_coupling_size_MHz": 6.36, "highest_NQR_line_MHz": 1.91}, "O5": {"Vzz_1e21_V_per_m2": 9.92, "asymmetry": 0.04, "isotope": "17O", "quadrupole_coupling_size_MHz": 6.14, "highest_NQR_line_MHz": 1.84}, "O6": {"Vzz_1e21_V_per_m2": 9.65, "asymmetry": 0.17, "isotope": "17O", "quadrupole_coupling_size_MHz": 5.97, "highest_NQR_line_MHz": 1.78}, "O7": {"Vzz_1e21_V_per_m2": 9.39, "asymmetry": 0.08, "isotope": "17O", "quadrupole_coupling_size_MHz": 5.81, "highest_NQR_line_MHz": 1.74}, "O8": {"Vzz_1e21_V_per_m2": 9.57, "asymmetry": 0.11, "isotope": "17O", "quadrupole_coupling_size_MHz": 5.92, "highest_NQR_line_MHz": 1.77}, "O9": {"Vzz_1e21_V_per_m2": 9.75, "asymmetry": 0.09, "isotope": "17O", "quadrupole_coupling_size_MHz": 6.04, "highest_NQR_line_MHz": 1.81}, "O10": {"Vzz_1e21_V_per_m2": 17.2, "asymmetry": 0.18, "isotope": "17O", "quadrupole_coupling_size_MHz": 10.7, "highest_NQR_line_MHz": 3.18}, "O11": {"Vzz_1e21_V_per_m2": 18.0, "asymmetry": 0.15, "isotope": "17O", "quadrupole_coupling_size_MHz": 11.1, "highest_NQR_line_MHz": 3.32}, "O12": {"Vzz_1e21_V_per_m2": 17.7, "asymmetry": 0.04, "isotope": "17O", "quadrupole_coupling_size_MHz": 11.0, "highest_NQR_line_MHz": 3.29}}}, "ground_state": {"method": "r²SCAN", "program": "dft", "energy_above_hull_meV_per_atom": 0, "magnetic_order": "none"}, "notes_on_the_results": {"notes": ["Where the asymmetry is near 1, Vzz's sign and axis say little."]}, "run_times": {"this_property": ["r²SCAN single point with electric field gradients (34 atoms, 96 k-points): 34 s on 16 vCPUs (AMD EPYC)."]}}